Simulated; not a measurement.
{"formula": "SrTaS3", "space_group": "Pnma", "property": "orbital make-up of the electronic states", "method": {"name": "r²SCAN, with Löwdin's projections of the states", "program": "our DFT code", "known_error": "In our tests on 61 crystals, our DFT code and VASP agreed within 0.05 eV on a centre and 1 point on a share nine times in ten, but another choice of orbitals often changes a share by 10 to 60% of itself, and typically moves a centre by 0.1 eV, or by 0.3 for an early metal's d and 0.7 for a metal's p."}, "notes": ["Our DFT code projects the states on free atoms' orbitals, made orthogonal by Löwdin's method, and our own script averages over energy, so counts and shares are approximate.", "A shell's centre is the mean energy of the middle 80% of its filled states, over all its element's atoms, and its marks are the means around their 10% and 90% points. Its count includes its share of the bonds, so a formally empty shell has one too.", "Energies are from the Fermi level, and states are counted down to −17 eV. A shell may have gaps between its marks, so its centre is a mean and needn't be a level. Weight in a distant band can pull a mark far out, and the centre too.", "Densities of states are of both spins, and are converged to about 5%, except beside narrow peaks and in dips. Those at the Fermi level are averaged over about 0.1 eV, so beside a steep edge they take in its tail.", "The rest of the states lies in shells that aren't named, such as most elements' outer s, or in no orbital, as between the atoms. Most metals' empty p shells aren't projected on, so their neighbours' counts and shares take in part of that weight.", "The empty d shell of Sr is projected on for the shares, and not for the counts.", "The d shell of Sr is wide enough to take in part of the neighbours' states, so its weight at the Fermi level can be too high.", "These states are calculated without spin–orbit coupling, which would split Ta 5d.", "The remaining notes are on the crystal's structure and ground state.", "r²SCAN can give a metal moments that are too large, or that the real one lacks, and can choose the wrong order."], "values": {"filled_shells": {"Ta 5d": {"electrons_per_atom": 3.7, "centre_eV": null, "lower_mark_eV": null, "upper_mark_eV": -0.3}, "S 3p": {"electrons_per_atom": 4.8, "centre_eV": -3.94, "lower_mark_eV": -5.9, "upper_mark_eV": -2.2}}, "states_at_the_fermi_level_per_eV_per_atom": 0.19, "mean_states_per_eV_per_atom_in_ranges_from_the_fermi_level": {"−1.5 to 0 eV": 0.14, "−0.3 to 0 eV": 0.42, "0 to 0.3 eV": 0.37, "0 to 1.5 eV": 0.51}, "shares_at_the_fermi_level_percent": {"Ta 5d": 70, "S 3p": 19, "Sr 4d": 3, "the rest": 7}, "states_at_the_fermi_level_per_eV_per_atom_of_its_element": {"Sr 4d": 0.028, "Ta 5d": 0.65, "S 3p": 0.059}}, "structure": {"cell": {"a": 8.369, "b": 3.661, "c": 13.865}, "sites": [["Sr", "4c", 0.0672, 0.25, 0.1724], ["Ta", "4c", 0.3457, 0.25, 0.9451], ["S", "4c", 0.2156, 0.25, 0.7905], ["S", "4c", 0.3317, 0.25, 0.5059], ["S", "4c", 0.4694, 0.25, 0.1085]], "relaxed_in": "r²SCAN", "starting_structure": "a calculated one from the Alexandria database"}, "ground_state": {"method": "r²SCAN", "program": "our DFT code", "energy_above_hull_meV_per_atom": 104, "magnetic_order": "antiferromagnetic"}, "notes_on_the_results": {"notes": ["Part of Ta 5d lies far down, among the s bands, which pull its lower mark down to −10.5 eV, and can pull its centre too, which comes out at −4.30 eV, so neither is given as a value.", "Within 1.5 eV of the Fermi level the density of states, per eV and atom and averaged over about 0.1 eV, is highest (0.91) at +1.20 eV. Unaveraged, it is under 0.002, as in a gap or a very light band, from about −1.43 to −0.98 eV."]}, "run_times": {"this_property": ["Our DFT code, r²SCAN single point with density of states, 2 runs (20 atoms, 150 k-points, 720-point k-mesh for the density of states, spin-polarised): 3.6 min each on 16 vCPUs (Intel Xeon).", "Of these, the runs added for the analysis of the shells (methods run: r²SCAN) used 58 vCPU-minutes.", "Of these, the runs added for the analysis of the Fermi level (methods run: r²SCAN) used 57 vCPU-minutes.", "A calculation may also rest on runs that weren't added for it."]}}